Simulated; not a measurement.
{"material": "HfNi₂Si₂ on ZnO(0001)", "family": "contacts to zinc oxide and gallium oxide", "design": {"semiconductor": "ZnO", "face": "(0001)", "contact": "HfNi2Si2"}, "name": "HfNi₂Si₂ on ZnO(0001)", "semiconductor": "ZnO", "semiconductor_face": "(0001)", "contact": "HfNi2Si2", "contact_structure": "relaxed from COD 1539240", "contact_space_group": "I4/mmm", "spin": "none, so any magnetic order is left out", "terminating_element": null, "segregated_element": null, "method": "Periodic cells of alternating semiconductor and contact, each with two interfaces and its own orientation of the contact, which takes the strain. The learned potential PET-MAD chose each cell's endings and arrangement. Our DFT code then relaxed all but the semiconductor's middle in r²SCAN (PAW, 480 eV). A barrier joins r²SCAN's Fermi level to the bulk's HSE06 band edges through the electrostatic potential in that middle, with spin–orbit coupling in the valence edge. It is the named face's, and the interface energy is the mean of that face's and the opposite one's. The interface energy is against the bulk semiconductor and the strained contact, whose strain energy is the learned potential's, at the chemical potentials given, which are in the middle of any range that is left free, and against the pure element for any added atoms. That with no reservoir has each cell at the potentials that favour it least, of those that the two crystals allow. A relaxation has settled once its forces are under 0.12 eV/Å and the next step promises under 0.03 eV, or once they are under 0.35 eV/Å and two steps have gained under 0.03 eV.", "check_against_measurements": {"summary": "This method failed its comparison with measurements on such contacts. Against published electron barriers of 28 contacts on ZnO and β-Ga₂O₃, it was 0.57 eV off (root mean square), and 0.28 eV too low on average. The difference between two contacts was 0.75 eV off, which is worse than the 0.25 eV of predicting none, as it makes barriers vary with the metal far more than measured ones do. Compounds and interface energies are unchecked. That comparison came before the search was made to favour stoichiometric faces, and a rerun of most of its cases was still worse than predicting none. The calculated gaps of ZnO and β-Ga₂O₃ are only 2.50 and 4.19 eV, against a measured 3.35 (as quoted in Allen's thesis, University of Canterbury, 2008) and 4.88 (as quoted by Mock et al., Physical Review B 96, 245205, 2017), so hole barriers are probably too low. So these values are this method's, and aren't known to be a real contact's.", "properties": {}}, "notes": ["on this polar face the barrier is rough, as the potential's slope in the semiconductor's middle is followed in a straight line to the face", "every interface is clean and at 0 K; the search lets the outer 3 to 4 Å of each crystal mix, which for a reactive metal can take up most or all of the contact, as that may be only 11 Å thick", "the search is short and can miss the lowest arrangement, and the barriers have no image lowering or band bending", "the k-mesh is shifted to leave out the zone's centre, so states at a band's very edge aren't sampled; a negative barrier means that the Fermi level lies in the band, and its size is rough", "VASP supplied the band edges' small steps from the k-mesh to the true extrema, and the spin–orbit shift", "in choosing the cells, any more or less O than a stoichiometric face has was priced at whichever end of the semiconductor's range of chemical potentials favours it least", "the search could add or remove outer atoms, so the element that meets the contact needn't be the one that usually ends this face"], "caution": "Some of these results are doubtful; see the notes after them.", "electron_barrier_eV": -1.58, "hole_barrier_eV": 4.08, "hse06_band_gap_eV": 2.5, "interface_energy_J_per_m2": -1.47, "interface_energy_with_no_reservoir_J_per_m2": 2.54, "values_are": "means over the cells", "cells_without_a_result": 0, "barrier_standard_error_eV": 0.3, "barrier_standard_error_is": "from these cells' scatter", "chemical_potentials_against_the_elements_eV": {"Zn": -1.64, "O": -1.64, "Hf": -1.29, "Ni": -0.65, "Si": -0.65}, "cells": [{"contact_face": "(001)", "contact_strains_percent": [6.6, 2.5], "area_angstrom2": 45.4, "formula": "Hf14Ni18O50Si18Zn44", "electron_barrier_eV": -1.28, "hole_barrier_eV": 3.78, "interface_energy_J_per_m2": -1.42, "rough_electron_barrier_at_the_opposite_face_eV": 0.59, "depth_of_the_deepest_atom_whose_bonding_differs_from_the_bulks_angstrom": 5.4, "k_mesh": [6, 4, 1], "largest_force_eV_per_angstrom": 0.117, "relaxation_settled": true, "thickest_mixed_layer_angstrom": 1.1, "contact_atoms": 50, "contact_atoms_over_3.6_angstrom_from_the_semiconductors": 31, "structure_from_the_learned_potential": {"lattice_angstrom": [[0.0, 5.61, 0.0], [-8.097, -2.805, 0.0], [2.295, 0.339, 41.22]], "species": ["Ni", "Ni", "Ni", "Ni", "Ni", "Ni", "Si", "Si", "Si", "Hf", "Hf", "Hf", "O", "O", "O", "O", "O", "Zn", "Zn", "Zn", "Zn", "O", "O", "O", "O", "O", "Zn", "Zn", "Zn", "Zn", "Zn", "O", "O", "O", "O", "O", "Zn", "Zn", "Zn", "Zn", "Zn", "O", "O", "O", "O", "O", "Zn", "Zn", "Zn", "Zn", "Zn", "O", "O", "O", "O", "O", "Zn", "Zn", "Zn", "Zn", "Zn", "O", "O", "O", "O", "O", "Zn", "Zn", "Zn", "Zn", "Zn", "O", "O", "O", "O", "O", "Zn", "Zn", "Zn", "Zn", "Zn", "Zn", "Zn", "Zn", "O", "O", "O", "Zn", "O", "Zn", "O", "Zn", "Zn", "Zn", "O", "Zn", "Zn", "O", "O", "O", "O", "Hf", "Hf", "O", "O", "O", "O", "O", "Hf", "Hf", "Hf", "Si", "Si", "Si", "Ni", "Ni", "Ni", "Ni", "Ni", "Ni", "Si", "Si", "Si", "Hf", "Hf", "Hf", "Si", "Si", "Si", "Ni", "Ni", "Ni", "Ni", "Ni", "Ni", "Si", "Si", "Si", "Hf", "Hf", "Hf", "Si", "Si", "Si"], "cartesian_positions_angstrom": [[-2.432, 3.682, -14.675], [-2.402, 0.877, -14.67], [-7.756, 0.86, -14.382], [-5.173, 0.867, -14.381], [-7.753, -1.884, -14.299], [-5.175, 3.723, -14.303], [-1.08, 5.074, -13.336], [-3.751, 2.271, -13.334], [-6.462, -0.474, -13.069], [-1.268, 2.354, -12.624], [-3.565, -0.453, -12.627], [-6.476, 2.187, -11.92], [-6.478, 0.022, -11.319], [-7.916, 2.839, -10.738], [-5.032, 2.842, -10.743], [-1.467, 2.669, -10.643], [-3.382, -0.138, -10.646], [-3.357, 1.875, -10.211], [-1.496, 4.678, -10.204], [-5.044, -0.988, -9.945], [-7.909, -0.991, -9.939], [-3.245, 1.889, -8.262], [-1.612, 4.694, -8.257], [-4.886, -0.93, -8.078], [-8.068, -0.93, -8.073], [-6.477, 1.847, -8.087], [-3.213, 0.024, -7.549], [-1.647, 2.828, -7.548], [-4.9, 2.749, -7.512], [-8.053, 2.747, -7.509], [-6.477, 0.077, -7.405], [-6.478, -0.003, -5.46], [-3.23, 0.006, -5.583], [-4.84, 2.805, -5.535], [-0.019, -0.0, -5.533], [-1.63, 2.811, -5.582], [-0.021, 1.866, -4.906], [-4.839, -0.939, -4.906], [-6.478, 1.892, -4.902], [-1.627, 4.669, -4.904], [-3.233, 1.864, -4.904], [0.0, 1.87, -2.929], [-4.858, -0.935, -2.929], [-6.478, 1.87, -2.929], [-1.619, 4.675, -2.929], [-3.239, 1.87, -2.929], [-6.478, 0.0, -2.296], [-3.239, 0.0, -2.296], [-4.858, 2.805, -2.296], [0.0, 0.0, -2.296], [-1.619, 2.805, -2.296], [-6.478, 0.0, -0.316], [-3.239, 0.0, -0.316], [-4.858, 2.805, -0.316], [0.0, 0.0, -0.316], [-1.619, 2.805, -0.316], [0.0, 1.87, 0.316], [-4.858, -0.935, 0.316], [-6.478, 1.87, 0.316], [-1.619, 4.675, 0.316], [-3.239, 1.87, 0.316], [0.0, 1.87, 2.296], [-4.858, -0.935, 2.296], [-6.478, 1.87, 2.296], [-1.619, 4.675, 2.296], [-3.239, 1.87, 2.296], [-6.478, 0.0, 2.929], [-3.239, 0.0, 2.929], [-4.858, 2.805, 2.929], [0.0, 0.0, 2.929], [-1.619, 2.805, 2.929], [-6.52, 0.052, 4.949], [-3.238, -0.002, 5.01], [-4.84, 2.859, 4.862], [0.016, -0.014, 4.952], [-1.621, 2.759, 4.952], [0.011, 1.856, 5.606], [-4.925, -0.898, 5.327], [-6.424, 1.92, 5.791], [-1.582, 4.627, 5.531], [-3.276, 1.89, 5.419], [-8.042, 2.563, 7.855], [-3.41, -0.353, 8.044], [-5.225, 2.406, 7.916], [-8.163, -1.088, 7.631], [-1.711, 4.469, 7.561], [-3.434, 1.541, 8.56], [-1.646, 2.592, 8.475], [-4.992, -1.284, 8.63], [-6.686, -0.216, 8.653], [-6.779, 1.718, 9.051], [-1.747, 3.996, 10.434], [-3.539, 1.282, 10.499], [-5.06, -1.36, 10.71], [-6.744, -0.398, 10.816], [-0.497, 1.796, 10.786], [-6.893, 1.606, 11.005], [-3.255, -0.63, 11.2], [-0.538, -0.189, 11.33], [-5.064, 2.357, 11.44], [-2.375, 1.88, 12.013], [-1.841, 0.042, 12.968], [-4.058, 2.502, 13.241], [-3.822, 0.598, 13.718], [-2.717, 3.913, 13.834], [-0.192, 4.512, 13.927], [-5.588, -1.929, 13.965], [-0.679, 1.454, 14.02], [-7.29, -2.409, 15.007], [-1.16, 3.149, 15.157], [-4.244, -0.589, 15.34], [-4.096, 2.492, 16.306], [-6.814, -0.082, 16.389], [-1.636, -0.103, 16.526], [-5.51, -1.632, 17.517], [-0.118, 1.265, 17.526], [-0.126, 4.103, 17.523], [-5.47, 1.245, 17.568], [-2.866, 3.945, 17.585], [-2.862, 1.279, 17.7], [-6.87, 2.646, 18.711], [-4.188, -0.221, 18.711], [-1.421, 2.664, 18.726], [-1.461, -0.172, 19.857], [-6.866, -0.167, 19.851], [-4.18, 2.627, 19.873], [-6.878, 2.636, 21.01], [-4.174, -0.174, 21.013], [-1.456, 2.64, 21.024], [-0.117, 4.041, 22.176], [-5.512, -1.586, 22.154], [-2.829, 1.244, 22.146], [-0.117, 1.233, 22.172], [-5.51, 1.246, 22.153], [-2.828, 4.029, 22.153], [-1.494, -0.167, 23.281], [-6.843, -0.17, 23.282], [-4.167, 2.639, 23.326], [-4.169, -0.168, 24.457], [-1.476, 2.624, 24.459], [-6.864, 2.624, 24.459], [-1.582, -0.183, 25.578], [-6.759, -0.187, 25.579], [-4.171, 2.655, 25.626]]}, "structure_relaxed_in_r2scan": {"lattice_angstrom": [[0.0, 5.61, 0.0], [-8.097, -2.805, 0.0], [2.295, 0.336, 41.213]], "species": ["Ni", "Ni", "Ni", "Ni", "Ni", "Ni", "Si", "Si", "Si", "Hf", "Hf", "Hf", "O", "O", "O", "O", "O", "Zn", "Zn", "Zn", "Zn", "O", "O", "O", "O", "O", "Zn", "Zn", "Zn", "Zn", "Zn", "O", "O", "O", "O", "O", "Zn", "Zn", "Zn", "Zn", "Zn", "O", "O", "O", "O", "O", "Zn", "Zn", "Zn", "Zn", "Zn", "O", "O", "O", "O", "O", "Zn", "Zn", "Zn", "Zn", "Zn", "O", "O", "O", "O", "O", "Zn", "Zn", "Zn", "Zn", "Zn", "O", "O", "O", "O", "O", "Zn", "Zn", "Zn", "Zn", "Zn", "Zn", "Zn", "Zn", "O", "O", "O", "Zn", "O", "Zn", "O", "Zn", "Zn", "Zn", "O", "Zn", "Zn", "O", "O", "O", "O", "Hf", "Hf", "O", "O", "O", "O", "O", "Hf", "Hf", "Hf", "Si", "Si", "Si", "Ni", "Ni", "Ni", "Ni", "Ni", "Ni", "Si", "Si", "Si", "Hf", "Hf", "Hf", "Si", "Si", "Si", "Ni", "Ni", "Ni", "Ni", "Ni", "Ni", "Si", "Si", "Si", "Hf", "Hf", "Hf", "Si", "Si", "Si"], "cartesian_positions_angstrom": [[-2.431, 3.69, -14.696], [-2.415, 0.898, -14.681], [-7.76, 0.867, -14.366], [-5.176, 0.868, -14.356], [-7.754, -1.86, -14.293], [-5.177, 3.755, -14.299], [-1.089, 5.099, -13.343], [-3.757, 2.299, -13.331], [-6.469, -0.477, -13.062], [-1.274, 2.375, -12.621], [-3.565, -0.44, -12.623], [-6.475, 2.184, -11.929], [-6.477, 0.018, -11.31], [-7.91, 2.807, -10.709], [-5.044, 2.805, -10.706], [-1.474, 2.671, -10.627], [-3.373, -0.136, -10.629], [-3.357, 1.875, -10.214], [-1.493, 4.678, -10.207], [-5.031, -1.002, -9.968], [-7.92, -1.006, -9.962], [-3.241, 1.885, -8.251], [-1.617, 4.69, -8.246], [-4.889, -0.936, -8.088], [-8.066, -0.937, -8.083], [-6.478, 1.842, -8.032], [-3.22, 0.02, -7.56], [-1.64, 2.824, -7.559], [-4.892, 2.75, -7.519], [-8.063, 2.749, -7.514], [-6.477, 0.054, -7.41], [-6.478, -0.01, -5.451], [-3.232, 0.005, -5.584], [-4.837, 2.805, -5.528], [-0.022, -0.0, -5.524], [-1.628, 2.809, -5.582], [-0.021, 1.865, -4.908], [-4.838, -0.94, -4.908], [-6.477, 1.889, -4.914], [-1.629, 4.669, -4.91], [-3.231, 1.864, -4.91], [0.0, 1.87, -2.929], [-4.858, -0.935, -2.929], [-6.478, 1.87, -2.929], [-1.619, 4.675, -2.929], [-3.239, 1.87, -2.929], [-6.478, 0.0, -2.296], [-3.239, 0.0, -2.296], [-4.858, 2.805, -2.296], [0.0, 0.0, -2.296], [-1.619, 2.805, -2.296], [-6.478, 0.0, -0.316], [-3.239, 0.0, -0.316], [-4.858, 2.805, -0.316], [0.0, 0.0, -0.316], [-1.619, 2.805, -0.316], [0.0, 1.87, 0.316], [-4.858, -0.935, 0.316], [-6.478, 1.87, 0.316], [-1.619, 4.675, 0.316], [-3.239, 1.87, 0.316], [0.0, 1.87, 2.296], [-4.858, -0.935, 2.296], [-6.478, 1.87, 2.296], [-1.619, 4.675, 2.296], [-3.239, 1.87, 2.296], [-6.478, 0.0, 2.929], [-3.239, 0.0, 2.929], [-4.858, 2.805, 2.929], [0.0, 0.0, 2.929], [-1.619, 2.805, 2.929], [-6.518, 0.039, 4.955], [-3.243, -0.016, 4.983], [-4.861, 2.825, 4.885], [0.006, -0.009, 4.929], [-1.626, 2.758, 4.951], [0.002, 1.852, 5.625], [-4.917, -0.92, 5.339], [-6.452, 1.904, 5.757], [-1.591, 4.627, 5.547], [-3.27, 1.877, 5.431], [-7.964, 2.539, 7.762], [-3.418, -0.326, 8.005], [-5.227, 2.441, 7.938], [-8.155, -1.087, 7.655], [-1.697, 4.486, 7.574], [-3.455, 1.56, 8.574], [-1.65, 2.605, 8.445], [-5.0, -1.27, 8.635], [-6.697, -0.213, 8.693], [-6.753, 1.723, 9.063], [-1.73, 4.009, 10.426], [-3.554, 1.274, 10.514], [-5.065, -1.375, 10.721], [-6.772, -0.415, 10.816], [-0.535, 1.815, 10.859], [-6.879, 1.613, 11.018], [-3.264, -0.638, 11.155], [-0.529, -0.194, 11.327], [-5.051, 2.344, 11.451], [-2.344, 1.859, 11.993], [-1.814, 0.029, 12.984], [-4.04, 2.511, 13.266], [-3.773, 0.592, 13.717], [-2.686, 3.89, 13.816], [-0.184, 4.538, 13.954], [-5.59, -1.943, 13.92], [-0.708, 1.441, 14.048], [-7.232, -2.358, 15.013], [-1.096, 3.16, 15.156], [-4.174, -0.534, 15.39], [-4.142, 2.476, 16.286], [-6.796, -0.085, 16.374], [-1.638, -0.116, 16.603], [-5.528, -1.653, 17.487], [-0.113, 1.265, 17.525], [-0.1, 4.091, 17.512], [-5.496, 1.251, 17.572], [-2.893, 3.906, 17.598], [-2.887, 1.3, 17.692], [-6.881, 2.654, 18.72], [-4.204, -0.223, 18.684], [-1.413, 2.661, 18.713], [-1.461, -0.181, 19.823], [-6.873, -0.166, 19.828], [-4.193, 2.643, 19.851], [-6.882, 2.639, 21.016], [-4.17, -0.166, 21.002], [-1.452, 2.644, 21.023], [-0.122, 4.053, 22.169], [-5.507, -1.583, 22.136], [-2.837, 1.259, 22.131], [-0.122, 1.233, 22.171], [-5.504, 1.255, 22.153], [-2.834, 4.026, 22.143], [-1.507, -0.163, 23.268], [-6.847, -0.166, 23.265], [-4.167, 2.646, 23.336], [-4.172, -0.156, 24.484], [-1.492, 2.629, 24.466], [-6.854, 2.627, 24.462], [-1.586, -0.17, 25.57], [-6.758, -0.181, 25.568], [-4.17, 2.664, 25.642]]}}, {"contact_face": "(110)", "contact_strains_percent": [6.6, 0.9], "area_angstrom2": 27.3, "formula": "Hf8Ni10O27Si11Zn23", "electron_barrier_eV": -1.89, "hole_barrier_eV": 4.39, "interface_energy_J_per_m2": -1.52, "rough_electron_barrier_at_the_opposite_face_eV": 1.74, "depth_of_the_deepest_atom_whose_bonding_differs_from_the_bulks_angstrom": 5.5, "k_mesh": [6, 6, 1], "largest_force_eV_per_angstrom": 0.089, "relaxation_settled": true, "thickest_mixed_layer_angstrom": 2.1, "contact_atoms": 29, "contact_atoms_over_3.6_angstrom_from_the_semiconductors": 17, "structure_from_the_learned_potential": {"lattice_angstrom": [[0.0, 5.61, 0.0], [-4.858, -2.805, 0.0], [2.448, 0.894, 38.313]], "species": ["Si", "Si", "Hf", "Ni", "Ni", "Hf", "Si", "Si", "O", "O", "O", "Zn", "Zn", "O", "O", "O", "Zn", "Zn", "Zn", "O", "O", "O", "Zn", "Zn", "Zn", "O", "O", "O", "Zn", "Zn", "Zn", "O", "O", "O", "Zn", "Zn", "Zn", "O", "O", "O", "Zn", "Zn", "Zn", "O", "O", "O", "Zn", "Zn", "Zn", "Zn", "Zn", "O", "Zn", "O", "Hf", "O", "O", "O", "Hf", "O", "Si", "Hf", "Ni", "Ni", "Si", "Si", "Hf", "Ni", "Ni", "Hf", "Si", "Si", "Ni", "Ni", "Hf", "Si", "Si", "Ni", "Ni"], "cartesian_positions_angstrom": [[-0.312, 2.794, -15.351], [-2.668, 2.809, -15.352], [-1.493, -0.015, -15.123], [-3.924, 1.407, -14.002], [-3.932, -1.41, -13.953], [-1.518, 2.804, -12.895], [-2.873, 0.02, -12.607], [-0.133, -0.022, -12.59], [-1.847, 2.962, -11.017], [-2.942, 0.145, -10.977], [-0.026, 5.379, -10.969], [-3.232, 1.9, -10.071], [-1.61, 4.643, -9.998], [-3.24, 1.874, -8.178], [-1.618, 4.673, -8.12], [-4.86, -0.932, -8.07], [-3.29, -0.016, -7.52], [-4.85, -2.748, -7.514], [-1.579, 2.768, -7.508], [-3.23, 0.009, -5.527], [0.002, -0.009, -5.524], [-1.63, 2.81, -5.52], [0.001, 1.87, -4.93], [-1.621, 4.676, -4.917], [-3.24, 1.869, -4.91], [0.0, 1.87, -2.929], [-1.619, 4.675, -2.929], [-3.239, 1.87, -2.929], [-3.239, 0.0, -2.296], [0.0, 0.0, -2.296], [-1.619, 2.805, -2.296], [-3.239, 0.0, -0.316], [0.0, 0.0, -0.316], [-1.619, 2.805, -0.316], [0.0, 1.87, 0.316], [-1.619, 4.675, 0.316], [-3.239, 1.87, 0.316], [0.0, 1.87, 2.296], [-1.619, 4.675, 2.296], [-3.239, 1.87, 2.296], [-3.239, 0.0, 2.929], [0.0, 0.0, 2.929], [-1.619, 2.805, 2.929], [-3.215, 0.007, 4.936], [-0.036, -0.02, 4.915], [-1.628, 2.836, 4.989], [0.023, 1.859, 5.246], [-1.626, 4.753, 5.821], [-3.327, 1.823, 5.645], [-1.717, 2.576, 7.387], [-4.0, 2.771, 7.92], [-0.137, 1.704, 8.135], [-1.763, -0.615, 8.286], [-0.075, 4.49, 9.194], [-4.601, -0.102, 9.858], [-2.603, 0.118, 9.89], [-1.616, 2.97, 11.033], [0.01, 0.948, 11.167], [-1.997, 0.998, 11.69], [-4.128, 0.584, 11.948], [-0.918, 3.616, 12.52], [-3.951, -1.519, 12.961], [-1.521, -0.405, 13.899], [-1.581, 2.226, 14.07], [-0.241, 0.892, 15.37], [-2.727, 3.733, 15.369], [-3.874, 0.928, 15.378], [-1.463, -0.511, 16.618], [-1.48, 2.308, 16.637], [-3.906, -1.925, 17.943], [-2.731, 0.885, 17.901], [-0.212, 3.694, 17.902], [-1.474, 2.292, 19.191], [-1.468, -0.512, 19.191], [-3.901, 0.889, 20.424], [-2.738, 3.696, 20.489], [-0.21, 0.89, 20.492], [-1.473, -0.513, 21.744], [-1.47, 2.294, 21.738]]}, "structure_relaxed_in_r2scan": {"lattice_angstrom": [[0.0, 5.61, 0.0], [-4.858, -2.805, 0.0], [2.454, 0.9, 38.303]], "species": ["Si", "Si", "Hf", "Ni", "Ni", "Hf", "Si", "Si", "O", "O", "O", "Zn", "Zn", "O", "O", "O", "Zn", "Zn", "Zn", "O", "O", "O", "Zn", "Zn", "Zn", "O", "O", "O", "Zn", "Zn", "Zn", "O", "O", "O", "Zn", "Zn", "Zn", "O", "O", "O", "Zn", "Zn", "Zn", "O", "O", "O", "Zn", "Zn", "Zn", "Zn", "Zn", "O", "Zn", "O", "Hf", "O", "O", "O", "Hf", "O", "Si", "Hf", "Ni", "Ni", "Si", "Si", "Hf", "Ni", "Ni", "Hf", "Si", "Si", "Ni", "Ni", "Hf", "Si", "Si", "Ni", "Ni"], "cartesian_positions_angstrom": [[-0.299, 2.79, -15.344], [-2.649, 2.799, -15.33], [-1.486, -0.031, -15.117], [-3.928, 1.409, -13.99], [-3.906, -1.409, -13.948], [-1.48, 2.786, -12.853], [-2.87, 0.033, -12.601], [-0.13, -0.006, -12.585], [-1.829, 2.956, -10.982], [-2.954, 0.142, -10.971], [-0.032, 5.392, -10.964], [-3.246, 1.903, -10.088], [-1.618, 4.661, -9.999], [-3.245, 1.872, -8.186], [-1.62, 4.673, -8.117], [-4.86, -0.934, -8.054], [-3.289, -0.012, -7.521], [-4.849, -2.753, -7.515], [-1.586, 2.768, -7.517], [-3.23, 0.009, -5.524], [0.002, -0.011, -5.52], [-1.632, 2.809, -5.521], [-0.0, 1.871, -4.937], [-1.621, 4.675, -4.92], [-3.24, 1.87, -4.912], [0.0, 1.87, -2.929], [-1.619, 4.675, -2.929], [-3.239, 1.87, -2.929], [-3.239, 0.0, -2.296], [0.0, 0.0, -2.296], [-1.619, 2.805, -2.296], [-3.239, 0.0, -0.316], [0.0, 0.0, -0.316], [-1.619, 2.805, -0.316], [0.0, 1.87, 0.316], [-1.619, 4.675, 0.316], [-3.239, 1.87, 0.316], [0.0, 1.87, 2.296], [-1.619, 4.675, 2.296], [-3.239, 1.87, 2.296], [-3.239, 0.0, 2.929], [0.0, 0.0, 2.929], [-1.619, 2.805, 2.929], [-3.202, 0.007, 4.929], [-0.035, -0.02, 4.913], [-1.607, 2.834, 5.012], [0.043, 1.859, 5.263], [-1.626, 4.758, 5.824], [-3.312, 1.836, 5.613], [-1.757, 2.578, 7.396], [-4.048, 2.777, 7.895], [-0.152, 1.749, 8.083], [-1.81, -0.661, 8.314], [-0.095, 4.502, 9.172], [-4.634, -0.093, 9.847], [-2.637, 0.11, 9.889], [-1.641, 3.007, 11.038], [-0.03, 0.965, 11.143], [-2.036, 1.015, 11.704], [-4.148, 0.623, 11.9], [-0.902, 3.608, 12.509], [-3.963, -1.611, 12.931], [-1.542, -0.426, 13.872], [-1.555, 2.225, 14.064], [-0.243, 0.874, 15.348], [-2.724, 3.721, 15.342], [-3.846, 0.936, 15.328], [-1.465, -0.535, 16.592], [-1.477, 2.301, 16.621], [-3.896, -1.922, 17.928], [-2.716, 0.875, 17.883], [-0.204, 3.69, 17.88], [-1.47, 2.288, 19.18], [-1.449, -0.51, 19.186], [-3.89, 0.887, 20.41], [-2.721, 3.701, 20.475], [-0.2, 0.891, 20.481], [-1.454, -0.52, 21.748], [-1.457, 2.305, 21.735]]}}], "notes_on_the_results": {"notes": ["in cells 1 and 2 one or more of the contact's atoms have at least four O neighbours, as in their oxide, which the mixed layer's thickness can miss; the barrier is that of this reacted interface", "in cells 1 and 2 the two interfaces together hold much more O than the semiconductor's formula gives, as the search could add and remove atoms; a real contact with less O to draw on could have another barrier", "at electron barriers under 0.37 eV the Fermi level is inside r²SCAN's own conduction band, whose electrons may hold the barrier up", "in 1 of its 2 cells the two crystals have mixed, so the interface isn't abrupt: the barrier there is that of the mixed layer found, and not of the contact's own crystal and face, and the interface energy includes the heat of that reaction, as far as this thin cell and short search let it go", "the search could add or remove atoms at the chemical potentials given, as if from a reservoir, and the interface energy includes what that gained; had the two crystals been their only source, with pure elements left over, the same cells would give 2.54 J/m², or less if those elements reacted in turn"]}, "run_times": ["structure search with the learned potential PET-MAD, 2 runs (79 to 144 atoms): 368 to 884 s each on 16 vCPUs (AMD EPYC).", "r²SCAN relaxation in our DFT code, 2 runs (79 to 144 atoms): 229 to 231 s each on 16 vCPUs (Intel Xeon).", "r²SCAN single point in our DFT code (144 atoms): 1,265 s on 16 vCPUs (AMD EPYC).", "r²SCAN single point in our DFT code (79 atoms): 186 s on 16 vCPUs (Intel Xeon)."]}